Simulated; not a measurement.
{"defect": "interstitial H", "place": "8.9 Å into the In₀.₅Ga₀.₅As from interface 1, the (001) interface of In₀.₅Ga₀.₅As under InP", "stack": "In₀.₅Ga₀.₅As on InP(001)", "series": ["interstitial H in a stack of In₀.₅Ga₀.₅As on InP(001), by its depth at interface 1, the (001) interface of In₀.₅Ga₀.₅As under InP"], "model": "The clean cell has 192 atoms and is 11.8 × 11.8 Å in the plane. It repeats 19 Å of In₀.₅Ga₀.₅As and 16 Å of InP, with no vacuum. The cell is a coherent (001) superlattice of 19 Å of In₀.₅Ga₀.₅As and 16 Å of InP, with InP's r²SCAN lattice constant in the plane (a = 5.907 Å). The In₀.₅Ga₀.₅As is stretched by 0.3%. An alloy is ordered, so that each site's four neighbours have their sublattice's mean composition, and its band edges differ somewhat from a random one's. Both interfaces have In–As bonds. It was built from the ideal lattices, and r²SCAN relaxed its atoms and its period.", "method": "Plane-wave PAW DFT in our DFT code, with waves that fade out about a cutoff of 510 eV and end at 561, the one k-point (¼, ¼, ¼) and 0.01 eV of Gaussian smearing. The meta-GGA r²SCAN and the screened hybrid HSE06 each relaxed all the atoms, at a fixed lattice. The learned potential PET-MAD, which knows no charge, relaxed 74 starts near this site and proposed 28 forms. Rough neutral single points, and then the relaxed states' orbitals, suggested which charges could be stable with the Fermi level between about -0.2 and 1.2 eV on HSE06's scale below. No charge past ±4 was tried, nor past ±2 in a cell that differs from the clean one only by an O atom or an added H. r²SCAN relaxed the likeliest forms, and some that were built by rule, with the charge +1, 0 or −1. In each charge that it held, it also relaxed any new form among the lowest two that another learned potential found from those forms and 32 or more distortions. That search had two rounds, whose starts and forms are counted together, repeats included. The second had more and other distortions, and handed up to twice as many forms to r²SCAN. HSE06 relaxed the lowest of them and further starts, with the charge +1, 0 or −1. Each charge's lowest state was then solved again, in every functional, with a free spin and a search for lower electronic states. A charge counts only if it stays at the defect. Its periodic images are removed by this study's own solution of Komsa and Pasquarello's model, with a Gaussian charge and a fitted dipole between layers of calculated permittivity, lined up at the far atoms. As a check, HSE06 relaxed each state again in a cell of twice the area, without that search. A layer's band edges are calculated apart, in the same functional on a k-mesh, and lined up by the potential at its inner atoms. They are the bulk material's, and lack a thin layer's confinement, though a monolayer's are those of the lone sheet. A crystal's have r²SCAN's shift from spin–orbit coupling, which nothing else has, and a glass's lie in the tails of its bands. No energy has vibrations or temperature.", "known_errors": "Against 10 measured levels of dangling bonds at Si and SiC under SiO₂, HSE06 was 0.58 eV off on average (28% of the gap). That failed our check, as it did no better between like cases than predicting no change. On Si its +1/0 levels were on average 0.31 eV too low (28%), and its 0/−1 levels 0.13 eV too high (12%). On SiC those of a C adatom over a second-layer C, which may not be the measured centre, were 2.01 eV too high (62%). Against 46 measured levels of main-group defects in bulk crystals, placed in the middle of such stacks' channels, HSE06 gave a value for 43, and was 0.13 eV off on average (7% of the gap). That missed our marks, but beat predicting no change between like cases. Against 24 measured levels of transition metals placed likewise, HSE06 was 0.18 eV off on average (13% of the gap). That passed our check. Against 7 measured valence offsets of heterojunctions, HSE06 was 0.12 eV off on average (23% of their size). That missed our marks, but beat predicting no change between like cases. HSE06's isotropic hyperfine couplings were a median of 22% from 9 measured ones. That missed our marks, but beat predicting no change between like cases. This stack's HSE06 barrier for holes from In₀.₅Ga₀.₅As into InP, as a mean over its interfaces, is 0.11 eV (33%) over the median of 3 laboratories' measurements. A 4×4 k-mesh moved r²SCAN's formation energies of seven defects by up to 0.03 eV (about 1%) in a stack on Si that is 12 Å wide, and a Si vacancy's by 0.18 eV (about 5%) in one of 11 Å. The search for forms had one round unless the method says two, and it can miss a lower one, above all in a glass. After one round, a harder search put some charge over 0.1 eV lower in r²SCAN in 18 of 70 random defects, by 0.55 eV on average (19% of those formation energies) and up to 1.3. After two, a third round did so in 8 of 50 others, by 0.47 eV on average (23% of those formation energies) and up to 1.0. A state with fewer than two unpaired electrons had our DFT code's light search for lower electronic states, and its standard one lowered none of 180 such states. In 139 defects, VASP's r²SCAN levels on the same structures differed by 0.02 eV on average (0.8% of the first layer's HSE06 gap).", "notes": ["At a level outside the gap of In₀.₅Ga₀.₅As, one of the two charges would in time give its carrier to those bands. It stays at the defect here, since this thin cell's gap is wider or its own atoms hold it."], "conventions": "Edges, levels and orbitals count from each functional's own valence edge of In₀.₅Ga₀.₅As, where that layer comes nearest to the defect. A formation energy has the Fermi level there, and exchanges atoms with H₂ molecules. Atoms keep their numbers in the clean stack. The near atoms' places count from the defect's centre, with z across the layers. Each is at its periodic image nearest that, so a bond may cross the cell's edge. An IAO charge is an atom's charge in our DFT code's intrinsic atomic orbitals. A distortion includes any shift of whole layers against each other, which so small a cell can exaggerate.", "band_edges_eV": {"HSE06": {"In₀.₅Ga₀.₅As": {"valence": 0.0, "conduction": 0.51}, "InP": {"valence": -0.47, "conduction": 0.86}}, "HISS": {"In₀.₅Ga₀.₅As": {"valence": 0.0, "conduction": 0.83}, "InP": {"valence": -0.5, "conduction": 1.2}}, "TASK": {"In₀.₅Ga₀.₅As": {"valence": 0.0, "conduction": 0.82}, "InP": {"valence": -0.47, "conduction": 1.31}}, "r²SCAN": {"In₀.₅Ga₀.₅As": {"valence": 0.0, "conduction": 0.19}, "InP": {"valence": -0.42, "conduction": 0.58}}, "G₀W₀ from HSE06, in the bulk crystal, on HSE06's scale, with no like correction to the defect's levels": {"known_error": "G₀W₀'s edges aren't shown to be better than the hybrids'. It has no vertex terms or vibrations, its gap of Si is 1.41 eV, or 26% over the 1.12 measured at room temperature, and a start from r²SCAN made seven crystals' gaps 6 to 15% narrower.", "In₀.₅Ga₀.₅As": {"valence": -0.54, "conduction": 0.13}, "InP": {"valence": -1.03, "conduction": 0.44}}}, "lowest held charges as the Fermi level rises through the gap of In₀.₅Ga₀.₅As": {"HSE06": ["+1"], "HISS": ["+1"], "TASK": ["+1", "−1"], "r²SCAN": ["+1"]}, "charge_transition_levels": [{"charges": "+1/0", "eV": {"HSE06": 1.09, "HISS": 1.27, "TASK": 1.06, "r²SCAN": 0.81}, "against In₀.₅Ga₀.₅As": {"over the conduction edge": ["HSE06", "HISS", "TASK", "r²SCAN"]}, "in_HSE06": {"both_charges_can_be_the_lowest": false, "mass_weighted_distortion_angstrom_root_u": 3.1, "from the edges of In₀.₅Ga₀.₅As, eV": {"over_valence": 1.09, "under_conduction": -0.58}, "from the edges of InP, eV": {"over_valence": 1.56, "under_conduction": -0.24}, "at the fixed atoms of charge 0": {"vertical_level_eV": 0.73, "relaxation_energy_eV": 0.36}, "eV in a cell of twice the area": 1.14}}, {"charges": "+1/−1", "eV": {"HSE06": 0.76, "HISS": 0.96, "TASK": 0.68, "r²SCAN": 0.53}, "against In₀.₅Ga₀.₅As": {"over the conduction edge": ["HSE06", "HISS", "r²SCAN"], "in the gap": ["TASK"]}, "in_HSE06": {"both_charges_can_be_the_lowest": true, "mass_weighted_distortion_angstrom_root_u": 11.8, "note": "The two charges differ in their bonds, so the distortion and any relaxation energy include that rebonding, which may have a barrier.", "from the edges of In₀.₅Ga₀.₅As, eV": {"over_valence": 0.76, "under_conduction": -0.24}, "from the edges of InP, eV": {"over_valence": 1.22, "under_conduction": 0.1}, "eV in a cell of twice the area": 0.76}}, {"charges": "0/−1", "eV": {"HSE06": 0.42, "HISS": 0.64, "TASK": 0.31, "r²SCAN": 0.24}, "against In₀.₅Ga₀.₅As": {"in the gap": ["HSE06", "HISS", "TASK"], "over the conduction edge": ["r²SCAN"]}, "in_HSE06": {"both_charges_can_be_the_lowest": false, "mass_weighted_distortion_angstrom_root_u": 11.1, "note": "The two charges differ in their bonds, so the distortion and any relaxation energy include that rebonding, which may have a barrier.", "from the edges of In₀.₅Ga₀.₅As, eV": {"over_valence": 0.42, "under_conduction": 0.09}, "from the edges of InP, eV": {"over_valence": 0.88, "under_conduction": 0.44}, "eV in a cell of twice the area": 0.38}}], "U = E(q+1) + E(q−1) − 2E(q), in eV, by q": {"0": {"HSE06": -0.67, "HISS": -0.63, "TASK": -0.76, "r²SCAN": -0.57}}, "charge_states": [{"charge": "+1", "formation_energy_eV": {"HSE06": 0.61, "HISS": 0.44, "r²SCAN": 0.8}, "in_HSE06": {"net_spin_moment_mu_B": 0, "atoms": [{"atom": "H193", "bonds_angstrom": {"As56": 1.531}, "iao_charge": -0.04}, {"atom": "As56", "bonds_angstrom": {"H193": 1.531, "Ga48": 2.485, "In41": 2.638, "In58": 2.638}, "bond_angles_degrees": [99.5, 103.1, 104.1, 111.6, 117.6, 117.7], "iao_charge": -0.01, "iao_charge_in_the_clean_stack": -0.17}, {"atom": "Ga63", "bonds_angstrom": {"As71": 2.418, "As51": 2.433, "As68": 2.435}, "bond_angles_degrees": [117.2, 117.3, 120.8], "iao_charge": 0.21, "iao_charge_in_the_clean_stack": 0.11}], "new_bonds_angstrom": {"As56–H193": 1.53}, "broken_bonds_angstrom": {"As56–Ga63": 3.53}, "largest_move_of_a_host_atom_angstrom": {"within 5 Å": 0.59, "beyond": 0.11}, "included_correction_for_periodic_images_eV": 0.03, "near_atoms_angstrom": {"H193": [-0.16, -0.13, -0.08], "As56": [0.82, -0.96, -0.92], "Ga63": [-1.08, 1.16, 1.18], "As51": [-2.17, 2.32, -0.65], "In41": [2.26, 0.86, -2.2], "As68": [-2.19, -0.66, 2.35], "In58": [2.25, -2.23, 0.89], "Ga48": [-0.81, -2.28, -2.25], "As71": [0.64, 2.36, 2.39], "As36": [-2.14, -0.69, -3.6], "As52": [-2.14, -3.63, -0.65], "As39": [0.58, 2.28, -3.59], "As72": [0.57, -3.63, 2.31], "In43": [-3.74, 0.77, -2.11], "In60": [-3.74, -2.14, 0.81], "Ga47": [-0.75, 3.78, -2.12], "Ga80": [-0.76, -2.13, 3.79]}}, "change of HSE06's formation energy in a cell of twice the area, eV": 0.03, "higher_forms_without_the_electronic_search": {"HSE06": [{"eV_higher": 0.06, "net_spin_moment_mu_B": 0, "new_bonds_angstrom": {"As56–H193": 1.52, "In58–H193": 2.09}, "broken_bonds_angstrom": {"As56–In58": 3.54}}], "r²SCAN": [{"eV_higher": 0.06, "net_spin_moment_mu_B": 0, "new_bonds_angstrom": {"As56–H193": 1.55}, "broken_bonds_angstrom": {"Ga48–As56": 3.48}}, {"eV_higher": 0.13, "net_spin_moment_mu_B": 0, "new_bonds_angstrom": {"In60–H193": 2.04, "As68–H193": 1.53}, "broken_bonds_angstrom": {"In60–As68": 3.52}}]}}, {"charge": "0", "formation_energy_eV": {"HSE06": 1.7, "HISS": 1.71, "r²SCAN": 1.61}, "in_HSE06": {"net_spin_moment_mu_B": 1, "atoms": [{"atom": "H193", "bonds_angstrom": {"As56": 1.696, "Ga63": 1.725}, "bond_angles_degrees": [178.6], "iao_charge": -0.06}, {"atom": "As56", "bonds_angstrom": {"H193": 1.696, "Ga48": 2.443, "In58": 2.594, "In41": 2.601}, "bond_angles_degrees": [96.9, 98.6, 104.3, 112.8, 119.0, 119.3], "iao_charge": -0.1, "iao_charge_in_the_clean_stack": -0.17}, {"atom": "Ga63", "bonds_angstrom": {"H193": 1.725, "As71": 2.45, "As51": 2.469, "As68": 2.479}, "bond_angles_degrees": [100.7, 101.5, 109.7, 112.8, 113.4, 117.1], "iao_charge": 0.08, "iao_charge_in_the_clean_stack": 0.11}], "new_bonds_angstrom": {"As56–H193": 1.7, "Ga63–H193": 1.73}, "broken_bonds_angstrom": {"As56–Ga63": 3.42}, "largest_move_of_a_host_atom_angstrom": {"within 5 Å": 0.59, "beyond": 0.14}, "hirshfeld_spins": {"As56": 0.29, "Ga63": 0.2, "H193": 0.05}, "hyperfine_couplings_MHz": [{"atom": "Ga63", "isotope": "Ga-69", "isotropic": 1307.3, "principal_values": [1248.0, 1248.5, 1425.5]}, {"atom": "As56", "isotope": "As-75", "isotropic": 404.7, "principal_values": [297.2, 299.5, 617.3]}, {"atom": "As51", "isotope": "As-75", "isotropic": 119.0, "principal_values": [108.6, 111.8, 136.6]}, {"atom": "As71", "isotope": "As-75", "isotropic": 79.4, "principal_values": [68.0, 71.4, 98.7]}], "localised_orbitals": [{"eV": 0.78, "spin": "up", "filling": 1.0, "share_on_the_near_atoms": 0.69, "largest_shares": {"As56": 0.24, "H193": 0.14, "Ga63": 0.12, "As51": 0.04}}], "included_correction_for_periodic_images_eV": 0.0, "near_atoms_angstrom": {"H193": [0.0, 0.0, 0.0], "As56": [0.91, -1.04, -0.99], "Ga63": [-0.92, 1.03, 1.04], "As51": [-2.18, 2.34, -0.63], "In41": [2.28, 0.81, -2.2], "As68": [-2.2, -0.63, 2.37], "Ga48": [-0.77, -2.29, -2.25], "In58": [2.27, -2.25, 0.86], "As71": [0.59, 2.38, 2.41], "As36": [-2.13, -0.69, -3.58], "As52": [-2.13, -3.62, -0.65], "As39": [0.59, 2.27, -3.57], "In43": [-3.71, 0.79, -2.09], "As72": [0.57, -3.62, 2.31], "In60": [-3.72, -2.13, 0.84], "Ga47": [-0.77, 3.77, -2.11], "Ga80": [-0.79, -2.12, 3.77]}}, "change of HSE06's formation energy in a cell of twice the area, eV": 0.07, "higher_forms_without_the_electronic_search": {"r²SCAN": [{"eV_higher": 0.1, "net_spin_moment_mu_B": 1, "new_bonds_angstrom": {"Ga48–H193": 1.71, "As56–H193": 1.71}, "broken_bonds_angstrom": {"Ga48–As56": 3.42}}, {"eV_higher": 0.25, "net_spin_moment_mu_B": 1, "new_bonds_angstrom": {"As52–H193": 1.58}}, {"eV_higher": 0.43, "net_spin_moment_mu_B": 1, "new_bonds_angstrom": {"In42–H193": 2.15, "In58–H193": 2.14}}]}}, {"charge": "−1", "formation_energy_eV": {"HSE06": 2.12, "HISS": 2.35, "r²SCAN": 1.85}, "in_HSE06": {"net_spin_moment_mu_B": 0, "atoms": [{"atom": "H193", "bonds_angstrom": {"Ga63": 1.645}, "iao_charge": -0.18}, {"atom": "Ga63", "bonds_angstrom": {"H193": 1.645, "As51": 2.447, "As71": 2.479, "As56": 2.483}, "bond_angles_degrees": [89.4, 89.8, 91.0, 117.7, 118.6, 123.6], "iao_charge": 0.1, "iao_charge_in_the_clean_stack": 0.11}, {"atom": "As68", "bonds_angstrom": {"Ga80": 2.452, "In60": 2.602, "In75": 2.603}, "bond_angles_degrees": [99.2, 102.1, 103.8], "iao_charge": -0.24, "iao_charge_in_the_clean_stack": -0.17}], "new_bonds_angstrom": {"Ga63–H193": 1.65}, "broken_bonds_angstrom": {"Ga63–As68": 3.09}, "largest_move_of_a_host_atom_angstrom": {"within 5 Å": 0.83, "beyond": 0.14}, "included_correction_for_periodic_images_eV": 0.03, "near_atoms_angstrom": {"As56": [0.62, -0.79, -0.69], "Ga63": [-0.31, 1.27, 0.35], "H193": [0.73, 2.17, -0.56], "As68": [-1.98, -0.55, 2.2], "In41": [2.17, 0.78, -2.08], "Ga48": [-0.79, -2.21, -2.12], "In58": [2.17, -2.19, 0.87], "As51": [-2.23, 2.35, -0.71], "As71": [0.61, 2.3, 2.41], "As36": [-2.14, -0.69, -3.57], "As52": [-2.16, -3.63, -0.62], "As39": [0.58, 2.26, -3.58], "In60": [-3.65, -2.1, 0.94], "Ga80": [-0.86, -2.12, 3.7], "In43": [-3.76, 0.76, -2.1], "As72": [0.57, -3.66, 2.33], "Ga47": [-0.8, 3.76, -2.13], "In75": [-3.66, 0.7, 3.74]}}, "change of HSE06's formation energy in a cell of twice the area, eV": 0.03, "higher_forms_without_the_electronic_search": {"r²SCAN": [{"eV_higher": 0.21, "net_spin_moment_mu_B": 0, "new_bonds_angstrom": {"In42–H193": 2.07, "In58–H193": 2.0}}, {"eV_higher": 0.77, "net_spin_moment_mu_B": 0, "new_bonds_angstrom": {"Ga48–H193": 1.55}, "broken_bonds_angstrom": {"Ga48–As56": 4.08}}, {"eV_higher": 0.84, "net_spin_moment_mu_B": 0, "new_bonds_angstrom": {"As52–H193": 1.61}}]}}], "agreement_of_the_functionals": {"formation_energies_of_one_sign": "3 of 3"}, "run_times": ["r²SCAN relaxation in our DFT code, 17 runs (192 to 193 atoms): 85 to 1,462 s each on 16 vCPUs (AMD EPYC, AMD EPYC 9755, Intel Xeon).", "search of the defect's forms with the learned potential PET-MAD, 2 runs (193 atoms): 193 to 242 s each on 16 vCPUs (AMD EPYC, Intel Xeon).", "r²SCAN single point with a search for lower states in our DFT code, 4 runs (192 to 193 atoms): 127 to 430 s each on 32 vCPUs (AMD EPYC, Intel Xeon).", "r²SCAN rough single points on the proposed forms in our DFT code, 7 runs (193 atoms): 116 to 288 s each on 16 vCPUs (AMD EPYC, Intel Xeon).", "r²SCAN relaxation in our DFT code, 6 runs (193 atoms): 188 to 485 s each on 32 vCPUs (AMD EPYC, Intel Xeon).", "r²SCAN relaxation in our DFT code (193 atoms): 35 s on one H100.", "relaxations with a learned potential, and not DFT, 6 runs (193 atoms): 6 to 10 s each on one shared H100.", "HSE06 relaxation in our DFT code, 5 runs (192 to 193 atoms): 293 to 1,736 s each on 32 vCPUs (AMD EPYC, AMD EPYC 9755, Intel Xeon).", "HSE06 single point with a search for lower states in our DFT code (192 atoms): 58 s on one H200.", "HSE06 single point with a search for lower states in our DFT code, 4 runs (193 atoms): 61 to 65 s each on one H100.", "HISS single point with a search for lower states in our DFT code, 4 runs (192 to 193 atoms): 83 to 105 s each on one H100.", "TASK single point with a search for lower states in our DFT code, 4 runs (192 to 193 atoms): 143 to 358 s each on 32 vCPUs (AMD EPYC, Intel Xeon).", "HSE06 relaxation in our DFT code, 4 runs (384 to 385 atoms): 62 to 132 s each on one H100."]}